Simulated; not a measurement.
{"formula": "BiPdSbO6", "space_group": "P-31c", "property": "effective masses", "method": {"name": "r²SCAN without spin–orbit coupling or phonons, as the bare bands' conductivity masses, averaged over each edge's carriers at 300 K", "program": "The DFT code and BoltzTraP2 26.3.1", "known_error": "In our tests against HSE06 with spin–orbit coupling, r²SCAN's mean masses were 8% off for the electrons of 12 semiconductors and 13% off for the holes of nine, which were mostly too light."}, "notes": ["A carrier's mass is the harmonic mean over directions.", "The distance to the next band is the least at one k-point, among the states within 0.1 eV of the edge.", "Spin–orbit coupling on its heavy atoms can change the masses markedly.", "Coordinates of k are in the reciprocal axes of the conventional cell.", "The remaining notes are on the crystal's structure and ground state.", "In our tests on compounds of Rh, Ir, Pd, Pt or Au with oxygen or a halogen, the gap in r²SCAN was typically 30 to 50% narrower than HSE06's, which may itself be too wide."], "values": {"electron_mass_mₑ": 1.5, "electron_masses_by_direction_mₑ": {"in the ab plane": 1.9, "along c": 1.1}, "electron_density_of_states_mass_mₑ": 7.1, "effective_density_of_conduction_states_at_300_K_per_cm3": 4.7e+20, "conduction_bottom_at": "near k = (0.25, 0.25, 0.2)", "distance_to_the_next_conduction_band_eV": 0.14, "hole_mass_mₑ": 2.0, "hole_masses_by_direction_mₑ": {"in the ab plane": 3.1, "along c": 1.1}, "hole_density_of_states_mass_mₑ": 6.9, "effective_density_of_valence_states_at_300_K_per_cm3": 4.5e+20, "valence_top_at": "Γ", "distance_to_the_next_valence_band_eV": 0.16}, "structure": {"cell": {"a": 5.239, "c": 9.979}, "sites": [["Bi", "2b", 0, 0, 0], ["Pd", "2c", "1/3", "2/3", 0.25], ["Sb", "2d", "2/3", "1/3", 0.25], ["O", "12i", 0.0008, 0.3648, 0.6404]], "relaxed_in": "r²SCAN", "starting_structure": "a calculated one from the Alexandria database"}, "ground_state": {"method": "r²SCAN", "program": "dft", "energy_above_hull_meV_per_atom": 0, "magnetic_order": "none"}, "run_times": {"this_property": ["r²SCAN single point with band energies, 2 runs (18 atoms, 48 k-points): 8 s (bands at 2 k-points) and 20 s (bands at 40 k-points) on 4 vCPUs (AMD EPYC).", "r²SCAN single point with band energies, 4 runs (18 atoms, 48 k-points): from 17 s (bands at 245 k-points) to 27 s (bands at 320 k-points) on 16 vCPUs (AMD EPYC), summing to 88 s.", "BoltzTraP2, band interpolation and Boltzmann transport (18 atoms, 6 bands, 514 irreducible k-points): 11 s on 4 vCPUs (AMD EPYC).", "Together these used 26 vCPU-minutes."]}}